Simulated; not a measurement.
{"formula": "Sr5Ti2N6", "space_group": "C2/c", "property": "point defect", "of": {"defect": "interstitial Ti"}, "method": {"name": "HSE06 supercell at one k-point, with the atoms held where r²SCAN left them after a search in PBEsol, and corrected for its size", "program": "VASP 6.6.1, with our DFT code for the band gap and the permittivities, and pydefect 0.10.1 for the correction"}, "notes": ["Charges from +4 to 0 were calculated, in a supercell of 78 atoms whose images lie 10.6 Å apart. There, at one mean-value k-point, away from Γ, VASP relaxed 16 defect structures with PBEsol, and then, with r²SCAN, the best at each charge that the defect held. A relaxation stops, often at its first step in the second functional, once it is predicted to gain under 4 meV more in the first or 8 meV in the second, and that gain is counted. One that runs out of steps may have up to 50 meV left. The size correction (after Kumagai and Oba) uses a static permittivity of 15.0 to 19.2 by axis.", "VASP then ran HSE06 on five of the defect's structures and on the perfect cell, with the atoms held. Those are the states that were stable in r²SCAN or might become so, with any other spin that lay lowest in PBEsol but that neither of the two could hold, and the hybrid hasn't tested any other charge. The valence-band top is the perfect cell's highest level, moved by r²SCAN's step from its k-point to the true top, and the gap of 2.6 eV is HSE06's by our DFT code.", "Each charge's spin was chosen at a k-point that splits degenerate levels, and in PBEsol unless another came close there, so a higher one may be the true one. Only its likeliest places were calculated, so a lower one may have been missed. Only the nearest neighbours are listed, so longer bonds may be left out.", "The remaining notes are on the crystal's structure and ground state.", "The gap in r²SCAN is typically 20 to 30% too narrow, by our tests."], "caution": "Some of these results are doubtful; see the notes after them.", "values": {"host_band_gap_eV": 2.59, "stable_charges": [4, 3, 2, 1, 0], "further_charges_may_be_stable": true, "transition_levels": [{"charges": "+4/+3", "above_valence_band_eV": 1.44, "below_conduction_band_eV": 1.15}, {"charges": "+3/+2", "above_valence_band_eV": 1.87, "below_conduction_band_eV": 0.72}, {"charges": "+2/+1", "above_valence_band_eV": 2.22, "below_conduction_band_eV": 0.37}, {"charges": "+1/0", "above_valence_band_eV": 2.32, "below_conduction_band_eV": 0.27}]}, "structure": {"cell": {"a": 10.581, "b": 6.826, "c": 13.593, "beta": 101.83}, "sites": [["Sr", "4e", 0, 0.1426, 0.25], ["Sr", "8f", 0.0402, 0.2371, 0.0012], ["Sr", "8f", 0.1559, 0.3812, 0.7213], ["Ti", "8f", 0.224, 0.3905, 0.4285], ["N", "8f", 0.0555, 0.4847, 0.3761], ["N", "8f", 0.1479, 0.0261, 0.6444], ["N", "8f", 0.2121, 0.1044, 0.4266]], "relaxed_in": "r²SCAN", "starting_structure": "a calculated one from the Materials Project"}, "ground_state": {"method": "r²SCAN", "program": "our DFT code", "energy_above_hull_meV_per_atom": 35, "magnetic_order": "none"}, "notes_on_the_results": {"notes": ["As the Fermi level rises through the gap, the defect's charge goes from +4 to +3, then +2, then +1, then 0. (+4/+3) lies 1.44 eV above the valence-band top and 1.15 eV below the conduction-band bottom. (+3/+2) lies 1.87 eV above the valence-band top and 0.72 eV below the conduction-band bottom. (+2/+1) lies 2.22 eV above the valence-band top and 0.37 eV below the conduction-band bottom. (+1/0) lies 2.32 eV above the valence-band top and 0.27 eV below the conduction-band bottom. No negative state was found to be stable in the gap.", "Counting from the valence-band top, the study from r²SCAN's energies, in the same gap, has (+4/+3) at 1.59 eV; (+3/+2) at 1.78 eV; (+2/+1) at 2.20 eV; (+1/0) at 2.25 eV.", "At a charge of +4, it has 4 N at 1.85 to 2.07 Å, and 2 N atoms have moved 0.9 to 1.1 Å towards it. At a charge of +3, with one unpaired electron and 77% of the atoms' spin on one Ti, it has 3 N at 1.90 to 1.94 Å, and 2 N atoms have moved 0.8 to 1.0 Å towards it. At a charge of +2, with two unpaired electrons and 54% of the atoms' spin on one Ti, it has 3 N at 1.95 to 1.98 Å, and one Sr atom has moved 1.0 Å away from it. At a charge of +1, with one unpaired electron and 66% of the atoms' spin on two Ti, it has 3 N at 1.95 to 1.99 Å, and one Sr atom has moved 1.0 Å away from it. At a charge of 0, with two unpaired electrons and 48% of the atoms' spin on two Ti, it has 3 N at 1.95 to 1.99 Å, and one N atom has moved 1.2 Å towards it.", "Where Ti has a partly filled d or f shell, its levels are less sure, since its structures and spins come from semilocal functionals, and a hybrid too can misplace such a shell. No run was made at a negative charge, since the search stops where PBEsol shows no level of the defect's own for more electrons, so such a state isn't ruled out.", "In r²SCAN another spin lay about as low at a charge of +2. The hybrid may not have been run with that spin, so such a charge may be more stable than it seems here.", "The charge +1 is stable by only 0.05 eV, which is within this method's error, so it may not be stable at all. HSE06 often makes so wide a gap too narrow, by a few tenths of an eV or, in the widest, by over 2 eV, so levels may lie further from one edge or both than is given, and one just inside the true gap may be missed.", "The remaining notes are on the crystal's structure and ground state.", "The crystal lies 35 meV per atom above another structure of this formula, one built by analogy with a form of Ba₅Ti₂N₆, in space group P-1."], "on_the_method": {"known_error": "This sort of defect wasn't checked systematically, but donors' levels deeper than 0.1 eV were 0.3 eV from measured ones on average, and anion vacancies' 0.5 eV."}}, "run_times": {"this_property": ["Our DFT code, r²SCAN single point (26 atoms, 24 k-points): 22 s on 4 vCPUs (Intel Xeon).", "Our DFT code, HSE06 single point with band energies (26 atoms, 30 k-points, bands at 1 k-point): 3.3 min on 32 vCPUs (Intel Xeon).", "Our DFT code, r²SCAN single point with band energies (26 atoms, 42 k-points, bands at 4 k-points): 16 s on 16 vCPUs (Intel Xeon).", "Our DFT code, r²SCAN DFPT Γ-point phonons, permittivity and Born charges with their ground state (26 atoms, 32 k-points, further k-points of its own for the field's response): 3.8 min on 16 vCPUs (Intel Xeon).", "pydefect, finite-size charge corrections, 21 runs: 2 to 4 s each on 4 vCPUs, summing to 53 s.", "Its runs, timed or not, include those on the perfect crystal, and the semilocal search for the defect's structures."]}}